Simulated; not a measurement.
{"material": "amorphous SiO₂/largely crystalline HfO₂ with an oxide layer of 75% Ce and 25% Ac", "family": "dipole layers between amorphous silica and largely crystalline hafnia", "design": {"dopant": "Ac", "codopant": "Ce", "share": 75}, "added_cations_1e14_per_cm2": {"Ac": 1.81, "Ce": 5.44}, "method": "Learned potentials made this structure. NEP89 quenched the two films, and PET-MAD relaxed them, and then, with every mass set to 25 u, melted the middle of the stack at 5000 K, held it at 3200 K for 4.5 ps, cooled it to 1400 K in 9 ps and then to 100 K, and relaxed it. r²SCAN at 500 eV (PAW, Γ point, dipole correction) then relaxed it for up to 12 steps, towards 0.12 eV/Å. Atoms tagged 0 stayed where the potentials put them, and those tagged 2 moved as one body. The undoped stacks' and crystalline oxides' values were calculated beforehand in the DFT code, with the same PAW files. A threshold shift is the vacuum step of a blank, which is the same stack with a layer of HfO₂, less this stack's.", "check_against_measurements": "This method missed its check: for six elements, differences between mean shifts were 0.32 V off, where 0.25 was allowed and predicting no change gives 0.44. That supports a large change's direction, and not its size. The other quantities are unchecked. No measured shift was compared for Ac. No measured shift was compared for Ce.", "limits": "There is no silicon channel, gate metal or fixed charge, and the layer was put at the interface by hand. The potentials have no explicit long-range electrostatics. PET-MAD's energies favour large dipoles more than r²SCAN's do, so it probably exaggerates differences between layers. The slab's free faces can set its gap. The melt's height is fixed by an assumed volume for each oxide, which the added thickness mostly repeats.", "note": "This is one small glass. Its step scatters from glass to glass by 0.6 to 1.2 V, depending on the layer, so only the mean of many is a prediction. A state's shares are as the DFT code divides it among the atoms, and another division would give other shares.", "zero_of_the_shifts": "The blank only adds HfO₂ to HfO₂, which should shift nothing, yet its vacuum step lies 0.26 ± 0.05 V from that of the stack with no layer, for an unknown cause. So the zero of these shifts is unsure by about that much, and those from the blank were mostly more negative than the measured ones.", "threshold_shift_of_all_cells_V": {"mean": -0.595, "standard_error": 0.069, "cells": 121, "mean_from_the_stack_with_no_layer": -0.328}, "left_out_of_the_mean_because": "the gap was under 0.2 eV", "r2SCAN": {"vacuum_step_hafnia_less_silica_eV": 0.268, "slab_gap_eV": 0.047, "highest_filled_state_shares": {"O": 0.94, "Si": 0.0, "Hf": 0.04, "Ac": 0.0, "Ce": 0.01}, "lowest_empty_state_shares": {"O": 0.03, "Si": 0.0, "Hf": 0.0, "Ac": 0.0, "Ce": 0.97}, "threshold_shift_V": -1.913, "largest_force_left_eV_per_angstrom": 0.897, "dopants": {"Ac": {"effective_coordination_number": 6.28, "oxygen_bond_angstrom": 2.578, "share_of_its_oxygens_on_Si": 0.57, "share_of_its_oxygens_on_Hf": 0.36}, "Ce": {"effective_coordination_number": 4.15, "oxygen_bond_angstrom": 2.184, "share_of_its_oxygens_on_Si": 0.58, "share_of_its_oxygens_on_Hf": 0.38}}, "Si_O_Si_bridges": 38, "oxygens_on_one_Si": 20, "O_O_bonds": 0}, "structure_from_the_learned_potentials": {"cell_angstrom": [10.5, 10.5, 30.0], "elements": "O O O O O O Si Si Si O O O Si O Si Si Si Si O O O O O Si O O O Si O O Si O O O Si O O O Si O O Si O O O O O Si Si O Si O O O O O Si O O Si O Si O Si Si Si O O Si O O O O Hf Hf O Hf Hf O O Hf O O O Hf O O O O O O O Hf O Hf O O O O O Hf Hf O O O Hf Hf Hf O Hf O Hf O O O Hf O Hf O O O O O Hf O O O O O Hf O O Hf O Hf O O O Hf O O Hf Hf O Ac O O O Ce Ce O O O O Ac O O O O Ce Ce O O Ce Ce O O", "tags": "11001100000011010001100001110101101101101100000100001011100001010101011112222112122221212122212121222122211211112112121221211112221211111111221211111111111111111111111", "positions_angstrom": [[3.032, 2.16, 16.977], [9.234, 5.449, 17.495], [2.245, 6.961, 6.246], [9.739, 0.756, 5.459], [2.244, 3.666, 11.696], [7.235, 9.922, 10.261], [4.377, 3.445, 7.027], [8.325, 4.834, 6.808], [2.793, 5.748, 7.174], [3.972, 4.904, 6.395], [1.731, 2.239, 9.098], [9.006, 8.667, 5.787], [5.136, 2.223, 13.524], [2.789, 10.237, 14.838], [6.05, 4.673, 9.036], [6.602, 10.076, 13.674], [5.438, 9.182, 6.864], [8.047, 7.608, 6.584], [8.058, 1.578, 7.23], [2.439, 5.498, 13.756], [4.47, 7.977, 10.695], [2.16, 9.079, 7.997], [0.265, 2.458, 7.036], [9.608, 6.411, 8.819], [4.755, 3.789, 8.588], [6.879, 3.962, 10.224], [2.351, 8.683, 16.961], [1.224, 9.907, 11.593], [3.973, 8.956, 6.188], [9.019, 7.475, 13.126], [6.451, 1.424, 7.108], [0.175, 2.208, 13.443], [7.038, 5.656, 12.396], [10.213, 9.863, 7.667], [9.41, 8.988, 13.628], [2.84, 6.034, 11.094], [1.187, 9.284, 5.589], [5.431, 5.974, 9.785], [1.516, 5.431, 15.172], [9.506, 5.06, 7.92], [9.193, 6.23, 10.322], [3.488, 9.422, 16.02], [5.422, 9.258, 8.507], [1.712, 4.614, 7.646], [3.032, 2.526, 6.914], [6.487, 8.022, 6.457], [5.645, 2.652, 6.396], [3.913, 6.609, 10.017], [9.346, 2.083, 6.37], [3.34, 6.514, 8.487], [2.411, 8.58, 6.461], [6.914, 4.845, 7.655], [4.775, 2.578, 15.036], [8.411, 7.38, 8.193], [0.645, 9.359, 10.166], [0.152, 9.523, 12.713], [1.963, 5.187, 12.243], [0.404, 7.352, 8.59], [8.251, 6.157, 5.871], [1.647, 2.975, 7.668], [6.047, 0.08, 6.304], [4.271, 9.294, 11.636], [5.942, 1.275, 8.641], [6.964, 4.128, 11.882], [10.173, 9.781, 6.046], [5.941, 10.394, 9.535], [8.738, 3.546, 5.886], [5.62, 3.405, 12.459], [0.667, 8.96, 8.61], [8.062, 9.736, 12.993], [2.705, 9.313, 11.974], [3.784, 1.666, 12.779], [0.549, 1.268, 16.135], [2.159, 4.434, 23.008], [9.156, 4.428, 23.014], [0.407, 0.292, 22.716], [0.412, 7.017, 24.11], [7.196, 7.495, 20.517], [2.085, 9.115, 20.842], [7.41, 5.543, 22.729], [7.438, 0.127, 19.847], [7.41, 0.294, 22.723], [5.662, 5.874, 24.541], [0.392, 3.014, 22.525], [3.908, 1.764, 24.109], [0.5, 7.082, 18.878], [2.157, 0.624, 24.526], [4.077, 3.173, 19.216], [5.656, 3.062, 24.494], [7.165, 3.36, 18.13], [2.167, 8.317, 24.472], [3.926, 8.266, 22.521], [0.403, 1.766, 24.108], [5.692, 4.314, 20.954], [3.917, 7.02, 24.109], [8.852, 1.744, 19.904], [9.163, 8.315, 24.486], [10.367, 9.526, 18.475], [2.163, 5.878, 24.532], [2.151, 3.064, 24.475], [5.662, 9.679, 23.005], [0.18, 8.572, 20.283], [9.159, 0.619, 24.534], [3.912, 0.294, 22.715], [5.667, 8.316, 24.484], [7.284, 3.364, 20.175], [3.783, 1.79, 20.595], [5.662, 4.428, 23.017], [7.484, 8.696, 18.949], [4.041, 5.159, 20.036], [4.009, 0.142, 19.632], [7.148, 5.427, 17.345], [5.654, 0.619, 24.532], [7.939, 4.559, 15.476], [4.881, 8.398, 18.36], [7.406, 1.766, 24.116], [5.944, 9.413, 20.901], [9.158, 9.678, 23.007], [2.374, 4.496, 20.931], [9.165, 5.872, 24.538], [3.916, 3.015, 22.528], [0.339, 5.102, 12.293], [3.914, 5.541, 22.724], [3.811, 6.902, 17.36], [5.287, 6.862, 20.622], [3.126, 6.84, 19.281], [9.257, 7.071, 20.721], [9.15, 3.062, 24.492], [7.404, 3.012, 22.531], [2.16, 9.683, 23.001], [9.08, 9.726, 20.911], [0.409, 5.54, 22.723], [4.034, 8.622, 20.19], [1.823, 1.589, 20.592], [0.145, 2.56, 20.48], [0.244, 3.728, 18.901], [0.836, 3.967, 15.356], [7.568, 5.672, 19.411], [6.308, 9.084, 17.094], [4.486, 8.126, 15.804], [0.406, 8.265, 22.524], [7.415, 7.019, 24.116], [9.749, 5.57, 19.387], [7.416, 8.264, 22.526], [7.533, 7.678, 11.145], [5.071, 5.422, 17.898], [6.316, 1.124, 13.378], [1.433, 0.988, 11.389], [2.132, 1.821, 15.08], [10.425, 2.814, 11.727], [6.157, 1.677, 20.341], [6.893, 0.445, 17.908], [4.569, 10.433, 16.74], [6.685, 9.686, 15.183], [9.617, 2.911, 16.902], [4.65, 0.056, 10.602], [8.37, 3.497, 12.374], [5.449, 9.215, 12.754], [2.447, 5.841, 16.392], [4.988, 1.979, 17.436], [3.297, 2.113, 10.711], [7.081, 7.25, 16.687], [9.169, 4.157, 20.905], [0.155, 8.254, 16.937], [9.026, 5.42, 13.954], [0.255, 6.472, 15.071], [9.684, 9.152, 15.181]]}, "structure_after_r2SCAN": {"cell_angstrom": [10.5, 10.5, 30.0], "elements": "O O O O O O Si Si Si O O O Si O Si Si Si Si O O O O O Si O O O Si O O Si O O O Si O O O Si O O Si O O O O O Si Si O Si O O O O O Si O O Si O Si O Si Si Si O O Si O O O O Hf Hf O Hf Hf O O Hf O O O Hf O O O O O O O Hf O Hf O O O O O Hf Hf O O O Hf Hf Hf O Hf O Hf O O O Hf O Hf O O O O O Hf O O O O O Hf O O Hf O Hf O O O Hf O O Hf Hf O Ac O O O Ce Ce O O O O Ac O O O O Ce Ce O O Ce Ce O O", "tags": "11001100000011010001100001110101101101101100000100001011100001010101011112222112122221212122212121222122211211112112121221211112221211111111221211111111111111111111111", "positions_angstrom": [[3.227, 2.234, 16.294], [9.215, 5.359, 16.853], [2.245, 6.961, 6.246], [9.739, 0.756, 5.459], [2.145, 3.646, 11.779], [7.222, 9.966, 10.233], [4.377, 3.445, 7.027], [8.325, 4.834, 6.808], [2.793, 5.748, 7.174], [3.972, 4.904, 6.395], [1.731, 2.239, 9.098], [9.006, 8.667, 5.787], [5.307, 2.285, 13.403], [2.637, 10.089, 14.72], [6.05, 4.673, 9.036], [6.65, 10.158, 13.303], [5.438, 9.182, 6.864], [8.047, 7.608, 6.584], [8.058, 1.578, 7.23], [2.444, 5.594, 13.641], [4.402, 7.987, 10.601], [2.16, 9.079, 7.997], [0.265, 2.458, 7.036], [9.608, 6.411, 8.819], [4.755, 3.789, 8.588], [6.925, 4.024, 10.214], [2.664, 8.736, 16.897], [1.227, 9.961, 11.574], [3.973, 8.956, 6.188], [9.031, 7.545, 13.0], [6.451, 1.424, 7.108], [-0.046, 2.054, 13.485], [6.934, 5.748, 12.41], [10.213, 9.863, 7.667], [9.352, 9.059, 13.462], [2.824, 5.964, 11.011], [1.187, 9.284, 5.589], [5.433, 5.983, 9.762], [1.507, 5.534, 15.039], [9.506, 5.06, 7.92], [9.194, 6.18, 10.304], [3.651, 9.402, 15.757], [5.422, 9.258, 8.507], [1.712, 4.614, 7.646], [3.032, 2.526, 6.914], [6.487, 8.022, 6.457], [5.645, 2.652, 6.396], [3.911, 6.585, 9.992], [9.346, 2.083, 6.37], [3.34, 6.514, 8.487], [2.411, 8.58, 6.461], [6.914, 4.845, 7.655], [5.554, 2.581, 14.938], [8.411, 7.38, 8.193], [0.641, 9.423, 10.151], [0.234, 9.558, 12.749], [1.906, 5.226, 12.179], [0.404, 7.352, 8.59], [8.251, 6.157, 5.871], [1.647, 2.975, 7.668], [6.047, 0.08, 6.304], [4.249, 9.292, 11.528], [5.942, 1.275, 8.641], [6.923, 4.252, 11.885], [10.173, 9.781, 6.046], [5.924, 10.414, 9.521], [8.738, 3.546, 5.886], [5.516, 3.499, 12.302], [0.667, 8.96, 8.61], [8.122, 9.813, 12.667], [2.705, 9.364, 11.92], [3.794, 1.788, 12.959], [0.546, 0.955, 16.078], [2.412, 4.467, 22.521], [9.409, 4.461, 22.527], [0.66, 0.326, 22.229], [0.665, 7.05, 23.622], [7.47, 7.542, 20.064], [2.362, 9.153, 20.378], [7.663, 5.576, 22.242], [7.742, 0.16, 19.377], [7.663, 0.327, 22.236], [5.914, 5.907, 24.053], [0.644, 3.047, 22.038], [4.161, 1.798, 23.622], [0.489, 7.344, 18.171], [2.41, 0.658, 24.039], [4.287, 3.127, 18.782], [5.909, 3.095, 24.006], [7.215, 3.373, 17.776], [2.42, 8.35, 23.985], [4.179, 8.3, 22.034], [0.656, 1.799, 23.621], [5.92, 4.327, 20.471], [4.17, 7.053, 23.621], [9.14, 1.839, 19.369], [9.416, 8.348, 23.999], [10.744, 9.978, 18.353], [2.416, 5.911, 24.045], [2.403, 3.097, 23.988], [5.915, 9.712, 22.517], [0.432, 8.59, 19.842], [9.412, 0.652, 24.047], [4.164, 0.327, 22.227], [5.92, 8.349, 23.997], [7.548, 3.375, 19.82], [3.991, 1.787, 20.192], [5.915, 4.462, 22.53], [7.8, 8.699, 18.416], [4.25, 5.183, 19.626], [4.295, 0.19, 19.138], [7.09, 5.386, 17.003], [5.906, 0.652, 24.045], [7.665, 4.428, 15.213], [5.186, 8.312, 17.906], [7.659, 1.799, 23.629], [6.23, 9.432, 20.382], [9.411, 9.712, 22.52], [2.524, 4.465, 20.424], [9.418, 5.905, 24.051], [4.169, 3.048, 22.041], [0.296, 5.183, 12.214], [4.167, 5.574, 22.237], [3.842, 6.907, 17.002], [5.555, 6.885, 20.165], [3.284, 6.894, 18.957], [9.521, 7.056, 20.222], [9.402, 3.096, 24.005], [7.657, 3.045, 22.044], [2.413, 9.716, 22.514], [9.271, 9.69, 20.45], [0.661, 5.573, 22.236], [4.295, 8.635, 19.736], [2.056, 1.634, 20.096], [0.46, 2.749, 19.936], [0.371, 3.83, 18.288], [0.616, 4.167, 14.992], [7.786, 5.744, 18.917], [6.593, 9.023, 16.664], [4.481, 8.053, 15.358], [0.659, 8.298, 22.036], [7.667, 7.052, 23.628], [9.934, 5.686, 18.691], [7.669, 8.297, 22.039], [7.446, 7.627, 11.055], [5.111, 5.426, 17.604], [6.33, 1.156, 12.86], [1.418, 1.059, 11.447], [1.978, 1.733, 14.798], [10.216, 3.011, 11.852], [6.46, 1.665, 19.899], [7.226, 0.468, 17.414], [4.787, 10.4, 16.344], [6.741, 9.827, 14.815], [9.377, 2.727, 16.557], [4.581, 0.097, 10.538], [8.257, 3.514, 12.408], [5.477, 9.204, 12.569], [2.57, 5.609, 16.234], [5.224, 1.914, 17.117], [3.214, 2.132, 10.818], [7.21, 7.13, 16.06], [9.438, 4.262, 20.387], [0.465, 9.155, 16.545], [8.967, 5.832, 14.463], [0.454, 6.788, 15.033], [9.406, 9.286, 15.03]]}, "run_times": ["melt and quench of 2 cells with the learned potential PET-MAD, 64 runs (167 atoms): 2,176 to 5,663 s each on 4 vCPUs (AMD EPYC, Intel Xeon).", "r²SCAN relaxation, 126 runs (167 atoms): 623 to 8,731 s each on 16 vCPUs (AMD EPYC, Intel Xeon).", "HSE06 single point, 4 runs (167 atoms): 1,169 to 1,828 s each on 16 vCPUs (AMD EPYC, Intel Xeon).", "r²SCAN relaxation, with no result as it passed its time limit: 21,604 s on 16 vCPUs (Intel Xeon)."]}